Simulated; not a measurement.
{"formula": "SrO1.5N0.5", "space_group": "I4/mmm", "property": "random alloy", "of": {"alloy": "Sr(O1-xNx)2", "x": 0.25}, "method": {"name": "r²SCAN on a special quasirandom cell of 60 atoms, at 0 K and without the entropy of mixing; the gap is HSE06's without spin–orbit coupling, from that cell's highest filled level to its lowest empty one", "program": "The DFT code, and icet 4.0 for the arrangement", "known_error": "We have no test on such magnets, and in our tests on 44 magnetic insulators of 3d metals HSE06 missed the measured gap by 0.7 eV on average."}, "notes": ["The gap is that of one small arrangement, whose outermost levels may lie on a few atoms, so it can differ in a larger cell.", "r²SCAN can choose the wrong magnetic order for an end member, or give one to a crystal that really has none.", "The formation energy is relative to fcc Sr (ferromagnetic in r²SCAN, unlike the real metal; the moments lower that metal by about 8 meV per Sr atom), O₂ molecules and N₂ molecules."], "caution": "Some of these results are doubtful; see the notes after them.", "values": {"band_gap_eV": 1.08, "mixing_energy_meV_per_atom": 120.3, "interaction_parameter_eV_per_shared_site": 0.962, "formation_energy_eV_per_atom": -1.609, "net_spin_moment_μB_per_atom": 0.0, "mean_sizes_of_spin_moments_in_atomic_spheres_μB": {"N": 0.27}, "density_g_per_cm3": 4.44, "volume_Å3_per_atom": 14.78, "volume_above_vegards_law_percent": 3.4, "mean_nearest_neighbour_distances_Å": {"O–O": 1.49, "O–N": 1.39, "N–N": 1.2}}, "structure": {"cell": {"a": 3.722, "c": 6.403}, "sites": [["Sr", "2a", 0, 0, 0], [{"O": 0.75, "N": 0.25}, "4e", 0, 0, 0.3963]], "relaxed_in": "r²SCAN", "starting_structure": "one between the relaxed SrO2 and SrN2, both begun in the structure of SrO2, which is a measured one from the Crystallography Open Database"}, "ground_state": {"method": "r²SCAN", "program": "dft", "energy_above_hull_meV_per_atom": 529}, "notes_on_the_results": {"notes": ["By a learned potential, SrO2 would distort in this structure and gain 19 meV per atom. Its energy and volume leave that out, while the alloy's cell was free to distort, so the mixing energy may be too low, and the departure from Vegard's law may be the distortion's.", "Among measured and predicted phases the hull is of SrO (Fm-3m), Sr(NO3)2 (Pa-3) and solid N2 (Pa-3), and lies 409 meV per atom below the end members in this structure, from which the mixing energy is taken.", "The cell's spins were started in the antiferromagnetic order that was found for SrN2. No other start was tried, so a lower state may exist, and a real alloy's spins may be disordered. The mixing energy is taken from each end member's own lowest state, which for SrO2 has no moments.", "Two N atoms in the cell lie only 1.20 Å apart, against 1.47 for the nearest two of O, so its values may be those of bonded pairs.", "The distances are means over each shared site's nearest atom.", "The structure is the supercell's average, in SrO2's symmetry, and the atoms lie up to 0.49 Å from its sites. A learned potential took the relaxation's first steps, and DFT finished it."]}, "run_times": {"this_property": ["r²SCAN single point, 2 runs (3 atoms): 4 s (200 k-points, spin-polarised) and 4 s (864 k-points) on 4 vCPUs (Intel Xeon 6975P-C).", "r²SCAN relaxation (3 atoms, 200 k-points, 6 steps): 3 s on 4 vCPUs (AMD EPYC 9R45).", "r²SCAN single point with band energies, 2 runs (3 atoms, 200 k-points): 4 s (bands at 10 k-points) and 5 s (bands at 114 k-points) on 4 vCPUs (AMD EPYC).", "The learned potential PET-MAD, first guess at the structure, which DFT may not use (3 atoms): 11 s on 4 vCPUs (AMD EPYC).", "r²SCAN single point, 20 runs: from 4 s (3 atoms, 200 k-points, spin-polarised) to 18 s (6 atoms, 500 k-points, spin-polarised, light settings) on 4 vCPUs (AMD EPYC), summing to 2.8 min.", "r²SCAN single point (60 atoms, 5×5×5 k-mesh, spin-polarised): 6.6 min on 16 vCPUs (AMD EPYC).", "r²SCAN relaxation, 7 runs: from 6 s (3 atoms, 7×7×7 k-mesh, 4 steps) to 13 s (3 atoms, 400 k-points, spin-polarised, 7 steps) on 4 vCPUs (AMD EPYC), summing to 72 s.", "r²SCAN relaxation, 4 runs (spin-polarised): from 7 s (6 atoms, 392 k-points, 6 steps) to 9.5 min (60 atoms, 4×4×4 k-mesh, 8 steps) on 16 vCPUs (AMD EPYC), summing to 10 min.", "r²SCAN single point with band energies, 4 runs (spin-polarised): from 7 s (6 atoms, 968 k-points, bands at 235 k-points) to 13 min (60 atoms, 5×5×5 k-mesh, bands at 127 k-points) on 16 vCPUs (AMD EPYC), summing to 22 min.", "r²SCAN single point with band energies (6 atoms, 968 k-points, bands at 17 k-points, spin-polarised): 12 s on 4 vCPUs (AMD EPYC).", "The learned potential PET-OMat, relaxations of the shaken end members, with the choice of their supercell (60 atoms): 1.9 min on 4 vCPUs (AMD EPYC).", "icet and the learned potential PET-OMat, search for a special quasirandom structure, and its relaxation to start DFT from (60 atoms): 54 s on 4 vCPUs (AMD EPYC).", "r²SCAN relaxation, unconverged, 7 runs (60 atoms, 4×4×4 k-mesh, spin-polarised): from 9.7 min (8 steps) to 13 min (7 steps) on 16 vCPUs (AMD EPYC), summing to 77 min.", "r²SCAN relaxation, unconverged (60 atoms, 4×4×4 k-mesh, spin-polarised, 6 steps): 51 min on 16 vCPUs (AMD EPYC).", "HSE06 single point with band energies (60 atoms, 8 k-points, bands at 2 k-points, spin-polarised): 2.9 min on 32 vCPUs (AMD EPYC).", "Together these used 47 vCPU-hours.", "Its runs, timed or not, include those on its pure end members."]}}